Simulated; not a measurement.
{"formula": "BaAlB4O8(OH)·H2O", "space_group": "C2/c", "property": "refractive index and optical absorption", "method": {"name": "r²SCAN by independent particles, moved to HSE06's gap, without excitons, local fields, phonons or spin–orbit coupling", "program": "dft", "known_error": "In our tests on 54 crystals with direct gaps over 1.2 eV, it missed the refractive index measured below the gap by 3% on average, while Abbe numbers were about a quarter too high, and absorption near the edge was often only half the measured."}, "notes": ["The onsets share the error of HSE06's gap. In our tests on 19 crystals other than halides to which it gave over 6 eV, HSE06 missed the measured gap, mostly an edge of absorption, by 0.65 eV on average, and was usually too narrow.", "The remaining notes are on the crystal's structure and ground state.", "The gap in r²SCAN is typically 20 to 30% too narrow, by our tests."], "values": {"refractive_index_at_long_wavelengths": 1.58, "electronic_permittivity": 2.49, "refractive_index_at_589_nm": 1.59, "refractive_index_at_589_nm_by_polarisation": {"at 4° from c": 1.56, "along b": 1.59, "nearly perpendicular to the bc plane": 1.62}, "birefringence_at_long_wavelengths": 0.052, "birefringence_at_589_nm": 0.054, "abbe_number": 79, "onset_of_direct_absorption_at_1_per_μm_eV": 7.73, "onset_above_band_gap_eV": 0.45, "onset_of_direct_absorption_at_10_per_μm_eV": 8.58, "direct_absorption_at_589_nm_per_μm": 0, "efficiency_of_an_ideal_solar_cell_0.5_μm_thick_by_direct_absorption_percent": 0.0}, "structure": {"cell": {"a": 12.424, "b": 7.13, "c": 19.175, "beta": 107.82}, "sites": [["Ba", "8f", 0.2019, 0.1833, 0.1013], ["Al", "8f", 0.1487, 0.1869, 0.4428], ["H", "8f", 0.0396, 0.2075, 0.2015], ["H", "8f", 0.1003, 0.0767, 0.7949], ["H", "8f", 0.1531, 0.1859, 0.7419], ["B", "8f", 0.0052, 0.4943, 0.0776], ["B", "8f", 0.054, 0.1813, 0.9291], ["B", "8f", 0.1516, 0.2532, 0.602], ["B", "8f", 0.166, 0.2341, 0.2961], ["O", "8f", 0.0214, 0.3129, 0.4377], ["O", "8f", 0.0547, 0.1234, 0.5878], ["O", "8f", 0.0804, 0.3723, 0.9302], ["O", "8f", 0.1054, 0.1769, 0.3398], ["O", "8f", 0.1156, 0.45, 0.5981], ["O", "8f", 0.1217, 0.2321, 0.2205], ["O", "8f", 0.1295, 0.1975, 0.7862], ["O", "8f", 0.1437, 0.0645, 0.9508], ["O", "8f", 0.2122, 0.2157, 0.549], ["O", "8f", 0.2239, 0.2048, 0.6765]], "relaxed_in": "r²SCAN", "starting_structure": "a calculated one from the Materials Project"}, "ground_state": {"method": "r²SCAN", "program": "dft", "energy_above_hull_meV_per_atom": 3, "magnetic_order": "none"}, "notes_on_the_results": {"notes": ["Every transition is moved up by 1.14 eV, which makes the least direct gap 7.37 eV, as in HSE06. The band gap in HSE06 is 7.28 eV, and without phonons nothing is absorbed between the two.", "The transition across r²SCAN's least direct gap, at Γ, is forbidden or nearly so: its Kane energy 2|p|²/m is under 0.01 eV. The first transition at that point whose mean Kane energy is 1 eV or more lies 0.85 eV higher.", "Direct absorption that is under 1 per μm, but can still matter in a thick piece, begins at the least direct gap of 7.37 eV.", "Some polarisation reaches 1 per μm at 7.63 eV, and at 8.07 eV all of them do, a spread of 0.44 eV. The first polarisation lies perpendicular to the ab plane and the last along b, 90° apart.", "Up to 14 eV, the mean ε₂, smoothed by 0.1 eV, has a peak of 2.9 at 10.9 eV."]}, "run_times": {"this_property": ["HSE06 single point with band energies (76 atoms, 9 k-points, bands at 6 k-points): 38 s on 32 vCPUs (AMD EPYC).", "r²SCAN single point with independent-particle optics (76 atoms, 30 k-points, 398 bands, k·p interpolation between the k-points): 98 s on 16 vCPUs (AMD EPYC).", "r²SCAN single point with independent-particle optics (76 atoms, 30 k-points, 1 k-point for the optics, 156 empty bands): 45 s on 16 vCPUs (AMD EPYC).", "Together these used 58 vCPU-minutes."]}}